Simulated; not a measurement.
{"formula": "BaMgSe2", "space_group": "Pnma", "property": "electric field gradients and quadrupole couplings", "method": {"name": "r²SCAN+rVV10", "program": "dft", "known_error": "In our tests on 74 crystals, 83 quadrupole couplings of various elements lay typically 10% from the measured ones, and within 25% four times in five, though small ones can be far off."}, "notes": ["The gradients are for atoms at rest. Vzz is the tensor's principal value of largest size. A coupling is the size of eQVzz/h, for the isotope's tabulated quadrupole moment Q (Stone, IAEA, INDC(NDS)-0833, 2021). A site's number counts its element's sites in the structure's order.", "The remaining notes are on the crystal's structure and ground state.", "The gap in r²SCAN+rVV10 is typically 20 to 30% too narrow, by our tests."], "values": {"sites": {"Ba": {"Vzz_1e21_V_per_m2": 4.44, "asymmetry": 0.65, "isotope": "137Ba", "quadrupole_coupling_size_MHz": 25.3, "highest_NQR_line_MHz": 13.5}, "Mg": {"Vzz_1e21_V_per_m2": 0.9, "asymmetry": 0.73, "Vzz_axis": "towards a neighbouring Se", "isotope": "25Mg", "quadrupole_coupling_size_MHz": 4.31, "highest_NQR_line_MHz": 1.19}, "Se1": {"Vzz_1e21_V_per_m2": 8.87, "asymmetry": 0.52}, "Se2": {"Vzz_1e21_V_per_m2": -4.8, "asymmetry": 0.7}}}, "structure": {"cell": {"a": 7.407, "b": 4.364, "c": 13.894}, "sites": [["Ba", "4c", 0.1197, 0.25, 0.1394], ["Mg", "4c", 0.4067, 0.25, 0.8904], ["Se", "4c", 0.1307, 0.25, 0.7527], ["Se", "4c", 0.2111, 0.25, 0.4756]], "relaxed_in": "r²SCAN+rVV10", "starting_structure": "a calculated one from the Alexandria database"}, "ground_state": {"method": "r²SCAN+rVV10", "program": "dft", "energy_above_hull_meV_per_atom": 24, "magnetic_order": "none"}, "run_times": {"this_property": ["r²SCAN+rVV10 single point with electric field gradients (16 atoms, 135 k-points): 13 s on 16 vCPUs (AMD EPYC)."]}}